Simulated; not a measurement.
{"formula": "Al10Ge2O19", "space_group": "Cmc2_1", "property": "surface energy and band edges", "of": {"face": "(1 1 0)", "termination": "AlO2, with AlO at 0.24 Å, AlO2 at 0.43 Å and AlO2 at 0.75 Å beneath it as cut"}, "method": {"name": "r²SCAN on a slab, with HSE06 for the band edges that are marked so", "program": "dft", "known_error": "In our tests on ten faces, ionisation energies were on average 0.4 eV off in HSE06 and 0.8 in r²SCAN, and up to 1.1 and 1.7 too low (MgO), and seven faces' affinities 0.3 and 0.4 eV off on average, and up to 0.9 and 1.2; the surface energy is untested."}, "notes": ["The band edges are the crystal's own, and leave out the face's states in the gap.", "The cut breaks 14.9 Al–O (1.75 to 1.95 Å) bonds per nm², for the two new faces together.", "The slab is bare and stoichiometric. A learned potential (PET-OMat) chose its cut and starting positions, from which r²SCAN relaxed it, with its middle held. A reconstruction may have been missed.", "The remaining notes are on the crystal's structure and ground state.", "The gap in r²SCAN is typically 20 to 30% too narrow, by our tests."], "caution": "Some of these results are doubtful; see the notes after them.", "values": {"surface_energy_J_per_m2": 1.49, "ionisation_energy_eV": 6.96, "electron_affinity_eV": 3.93, "ionisation_energy_hse06_eV": 7.78, "electron_affinity_hse06_eV": 3.62, "gap_at_face_eV": 2.79, "filled_surface_states_above_valence_top_eV": 0.23, "tensile_surface_stress_averaged_over_directions_N_per_m": 1.6, "outer_atoms_move_out_from_slab_middle_A": {"Al": -0.07, "O": {"least": -0.6, "greatest": 0.06}}}, "structure": {"cell": {"a": 5.866, "b": 30.504, "c": 7.754}, "sites": [["Al", "4a", 0, 0.0236, 0], ["Al", "4a", 0, 0.0986, 0.3449], ["Al", "4a", 0, 0.2767, 0.0299], ["Al", "4a", 0, 0.3557, 0.3635], ["Al", "4a", 0, 0.4016, 0.8438], ["Al", "4a", 0, 0.4716, 0.5138], ["Al", "8b", 0.2431, 0.4411, 0.1712], ["Al", "8b", 0.2472, 0.3147, 0.6992], ["Ge", "4a", 0, 0.118, 0.9658], ["Ge", "4a", 0, 0.2552, 0.3871], ["O", "4a", 0, 0.0257, 0.6053], ["O", "4a", 0, 0.0758, 0.1267], ["O", "4a", 0, 0.0982, 0.7579], ["O", "4a", 0, 0.1535, 0.2719], ["O", "4a", 0, 0.2254, 0.139], ["O", "4a", 0, 0.282, 0.5899], ["O", "4a", 0, 0.3033, 0.2409], ["O", "4a", 0, 0.3428, 0.8011], ["O", "4a", 0, 0.4022, 0.2446], ["O", "4a", 0, 0.4275, 0.6506], ["O", "4a", 0, 0.4753, 0.0988], ["O", "8b", 0.2447, 0.1524, 0.9885], ["O", "8b", 0.2468, 0.0893, 0.4586], ["O", "8b", 0.2463, 0.2764, 0.8996], ["O", "8b", 0.249, 0.468, 0.3876]], "relaxed_in": "r²SCAN", "starting_structure": "a calculated one from the Materials Project", "slab": {"atoms": 186, "thickness_A": 17.3, "surface_cell": {"a": 7.75, "b": 15.53, "gamma": 90.0}}}, "ground_state": {"method": "r²SCAN", "program": "dft", "energy_above_hull_meV_per_atom": 67, "magnetic_order": "none"}, "notes_on_the_results": {"notes": ["Relaxing forms new Al–O bonds of 1.69 Å in place of severed ones.", "It moves O atoms by up to 2.5 Å, so the values are of a face that has rearranged, and may no longer end as it was cut.", "The surface stress isn't converged with thickness: a thinner slab gives 2.2 N/m."]}, "run_times": {"this_property": ["The learned potential PET-OMat, first guess at the structure, which DFT may not use (62 atoms): 29 s on 4 vCPUs (AMD EPYC).", "The learned potential PET-OMat, screening and relaxations of candidate slabs, 6 runs: from 4.2 min (at most 128 atoms, 1 face) to 12 min (at most 200 atoms, 7 faces) on 16 vCPUs, summing to 45 min.", "r²SCAN single point, 20 runs: from 14 s (62 atoms, 24 k-points) to 12 min (186 atoms, 40 k-points, cell with vacuum) on 16 vCPUs (AMD EPYC), summing to 74 min.", "r²SCAN single point (62 atoms, 6 k-points, cell with vacuum): 39 s on 4 vCPUs (AMD EPYC).", "r²SCAN single point, 2 runs (62 atoms): 29 s (32 k-points) and 5.2 min (400 k-points) on 16 vCPUs.", "r²SCAN single point, 2 runs (62 atoms): 7 s (350 k-points) and 7 s (360 k-points) on one H100 GPU.", "r²SCAN single point, 2 runs: 71 s (62 atoms, 30 k-points) and 3.0 min (124 atoms, 6 k-points, cell with vacuum) on 4 vCPUs (Intel Xeon 6975P-C).", "r²SCAN relaxation in a fixed cell (124 atoms, 6 k-points, cell with vacuum, 7 steps): 6 s on one H100 GPU.", "r²SCAN relaxation in a fixed cell, 3 runs (cell with vacuum): from 24 s (62 atoms, 9 k-points, 7 steps) to 2.7 min (186 atoms, 6 k-points, 7 steps) on 16 vCPUs (AMD EPYC), summing to 4.3 min.", "r²SCAN single point with band energies, 3 runs: from 13 s (62 atoms, 15 k-points, bands at 1 k-point) to 4.4 min (186 atoms, 6 k-points, bands at 14 k-points, cell with vacuum) on 16 vCPUs (AMD EPYC), summing to 6.6 min.", "HSE06 single point (62 atoms, 15 k-points): 34 s on 32 vCPUs (AMD EPYC).", "HSE06 single point, 2 runs (cell with vacuum): 64 s (62 atoms, 6 k-points) and 95 s (124 atoms, 2 k-points) on 16 vCPUs (AMD EPYC).", "Together these used 38 vCPU-hours and 20 s of an H100.", "These runs were for 8 cuts of its faces together."]}}